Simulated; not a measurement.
{"formula": "Sr2Rh4InGe3", "space_group": "P-4m2", "property": "Bader charges", "method": {"name": "r²SCAN, with Bader's analysis of the density", "program": "our DFT code", "known_error": "In our tests on over 100 crystals, our DFT code's and VASP's mean charges of an element differed by 0.01 e in the median, and by about 0.3 e at most, in perchlorates, where our DFT code's match a calculation with all the electrons."}, "notes": ["Sites are numbered by element in the order of the structure's list, and are given only where an element's atoms differ by 0.05 e or more.", "A Bader charge is not an oxidation state: in a salt it's usually smaller, and in an alloy it also counts how the atoms share the space.", "Our own script averages the atoms' charges, and gives any maximum of the density on a bond between two like atoms of a non-metal or metalloid to those atoms.", "Electrons between the atoms, as in an electride, count as an atom's unless the density has a maximum there."], "structure": {"cell": {"a": 4.311, "c": 10.455}, "sites": [["Sr", "2g", 0, 0.5, 0.2439], ["Rh", "1a", 0, 0, 0], ["Rh", "1b", 0.5, 0.5, 0], ["Rh", "2g", 0, 0.5, 0.6425], ["In", "1c", 0.5, 0.5, 0.5], ["Ge", "1d", 0, 0, 0.5], ["Ge", "2g", 0, 0.5, 0.8807]], "relaxed_in": "r²SCAN", "starting_structure": "a calculated one from the Alexandria database"}, "values": {"mean_charges_e": {"Sr": 1.4, "Rh": -0.79, "In": 0.43, "Ge": -0.02}, "charges_of_unlike_sites_e": {"Rh1": -0.62, "Rh2": -0.62, "Rh3": -0.97, "Ge1": -0.1, "Ge2": 0.02}, "mean_basin_volumes_Å3": {"Sr": 17.6, "Rh": 21.6, "In": 18.7, "Ge": 18.0}}, "ground_state": {"method": "r²SCAN", "program": "our DFT code", "energy_above_hull_meV_per_atom": 69, "magnetic_order": "none"}, "run_times": {"this_property": ["Our DFT code, r²SCAN single point with Bader charges (10 atoms, 432 k-points): 40 s on 4 vCPUs (AMD EPYC)."]}}